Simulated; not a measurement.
{"formula": "Ce2Pd3Ge5", "space_group": "Ibam", "property": "orbital make-up of the electronic states", "method": {"name": "r²SCAN, with Löwdin's projections of the states", "program": "our DFT code", "known_error": "In our tests on 61 crystals, our DFT code and VASP agreed within 0.05 eV on a centre and 1 point on a share nine times in ten, but another choice of orbitals often changes a share by 10 to 60% of itself, and typically moves a centre by 0.1 eV, or by 0.3 for an early metal's d and 0.7 for a metal's p."}, "notes": ["Our DFT code projects the states on free atoms' orbitals, made orthogonal by Löwdin's method, and our own script averages over energy, so counts and shares are approximate.", "A shell's centre is the mean energy of the middle 80% of its filled states, over all its element's atoms, and its marks are the means around their 10% and 90% points. Its count includes its share of the bonds, so a formally empty shell has one too.", "Energies are from the Fermi level, and states are counted down to −12 eV, or −17 for Ce 5d, Ge 4s and Ge 4p. A shell may have gaps between its marks, so its centre is a mean and needn't be a level. Weight in a distant band can pull a mark far out, and the centre too.", "Densities of states are of both spins, and are converged to about 5%, except beside narrow peaks and in dips. Those at the Fermi level are averaged over about 0.1 eV, so beside a steep edge they take in its tail.", "The rest of the states lies in shells that aren't named, such as most elements' outer s, or in no orbital, as between the atoms. Most metals' empty p shells aren't projected on, so their neighbours' counts and shares take in part of that weight.", "The d shell of Ce is wide enough to take in part of the neighbours' states, so its weight in the filled states and at the Fermi level can be too high.", "These states are calculated without spin–orbit coupling, which would split Ce 4f.", "The remaining notes are on the crystal's structure and ground state.", "r²SCAN leaves the 4f electron of trivalent Ce at the Fermi level, which can make an insulator a metal. A partly filled 4f shell has several states in r²SCAN, and a calculation can end in one that is up to 0.1 eV per atom above the lowest.", "r²SCAN can give a metal moments that are too large, or that the real one lacks, and can choose the wrong order."], "caution": "The crystal's structure or ground state is in some doubt; see the notes after the results.", "structure": {"cell": {"a": 10.183, "b": 12.112, "c": 6.226}, "sites": [["Ce", "8j", 0.2313, 0.3709, 0], ["Pd", "4a", 0, 0, 0.25], ["Pd", "8j", 0.108, 0.6405, 0], ["Ge", "4b", 0.5, 0, 0.25], ["Ge", "8g", 0, 0.2248, 0.25], ["Ge", "8j", 0.1544, 0.1069, 0]], "relaxed_in": "r²SCAN", "starting_structure": "a calculated one from the Open Quantum Materials Database"}, "values": {"filled_shells": {"Ce 5d": {"electrons_per_atom": 2.2, "centre_eV": -2.83, "lower_mark_eV": -8.3, "upper_mark_eV": -0.5}, "Ce 4f": {"electrons_per_atom": 1.2, "centre_eV": -0.46, "lower_mark_eV": -1.8, "upper_mark_eV": -0.2}, "Pd 4d": {"electrons_per_atom": 9.2, "centre_eV": -3.94, "lower_mark_eV": -5.5, "upper_mark_eV": -2.2}, "Ge 4s": {"electrons_per_atom": 1.4, "centre_eV": -8.9, "lower_mark_eV": -11.4, "upper_mark_eV": -3.2}, "Ge 4p": {"electrons_per_atom": 2.7, "centre_eV": -3.46, "lower_mark_eV": -7.1, "upper_mark_eV": -0.9}}, "states_at_the_fermi_level_per_eV_per_atom": 0.42, "mean_states_per_eV_per_atom_in_ranges_from_the_fermi_level": {"−1.5 to 0 eV": 0.57, "−0.3 to 0 eV": 0.53, "0 to 0.3 eV": 0.41, "0 to 1.5 eV": 1.44}, "shares_at_the_fermi_level_percent": {"Ge 4p": 30, "Ce 4f": 27, "Pd 4d": 16, "Ce 5d": 16, "Ge 4s": 7, "the rest": 4}, "states_at_the_fermi_level_per_eV_per_atom_of_its_element": {"Ce 5d": 0.33, "Ce 4f": 0.56, "Pd 4d": 0.23, "Ge 4s": 0.059, "Ge 4p": 0.25}}, "ground_state": {"method": "r²SCAN", "program": "our DFT code", "energy_above_hull_meV_per_atom": 0, "magnetic_order": "antiferromagnetic", "kind_of_order_is_decided_in_this_method": false}, "notes_on_the_results": {"notes": ["Within 1.5 eV of the Fermi level the density of states, per eV and atom and averaged over about 0.1 eV, is highest (4.25) at +1.45 eV. Within 1.5 eV of the Fermi level it is lowest (0.41) at +0.25 eV.", "The remaining notes are on the crystal's structure and ground state.", "The magnetic order is undecided, since the lowest states are too close to rank with confidence.", "A distortion to a lower symmetry shifts atoms by up to 0.01 Å, which is averaged out in the structure that is given."]}, "run_times": {"this_property": ["Our DFT code, r²SCAN single point with density of states (40 atoms, 100 k-points, 567-point k-mesh for the density of states, spin-polarised): 85 min on 16 vCPUs (AMD EPYC)."]}}